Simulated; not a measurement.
{"formula": "Cu3NbSe4", "space_group": "P-43m", "property": "formation and cohesive energy", "units": {"formation energy": "eV per atom", "cohesive energy": "eV per atom"}, "notes": ["These energies are for 0 K, without zero-point motion, and without spin–orbit coupling unless their method names it.", "The starting structure is a calculated one from the Materials Project, with 8 atoms in the primitive cell.", "A method without structure_from relaxed the crystal itself. Its time sums all of its runs on this crystal, with any search of magnetic orders. A method with structure_from starts from that ground state, whose runs its time leaves out, and so does one with relaxed_again_from, which then relaxes the crystal by its own method. Runs on elements and free atoms, which many crystals share, are mostly left out too. Machines differ, so like runs' times can differ severalfold. K-points are counted before symmetry."], "calculated": {"the local density approximation": [{"method": "LDA", "program": "our DFT code", "notes": ["Its PAW files were made for PBE, and in tests two programs' LDA formation energies typically differed by 0.01 eV per atom, and by 0.02 in oxides."], "values": {"formation energy": -0.473}, "vCPU_hours": 0.04, "longest_run": "Our DFT code, LDA single point with band energies (8 atoms, 54 k-points, bands at 36 k-points): 10 s on 4 vCPUs (AMD EPYC)"}], "GGAs": [{"method": "AM05", "program": "VASP 6.6.1", "values": {"formation energy": -0.497}}, {"method": "BLYP", "program": "our DFT code", "values": {"formation energy": -0.584}, "vCPU_hours": 0.041, "longest_run": "Our DFT code, BLYP relaxation (8 atoms, 54 k-points, 5 steps): 9 s on 4 vCPUs (AMD EPYC)"}, {"method": "PBE", "program": "VASP 6.6.1", "values": {"formation energy": -0.526}}, {"method": "PBE", "program": "our DFT code", "values": {"formation energy": -0.526}, "vCPU_hours": 0.059, "longest_run": "Our DFT code, PBE single point with band energies (8 atoms, 54 k-points, bands at 36 k-points): 11 s on 4 vCPUs (AMD EPYC)"}, {"method": "PBEsol", "program": "our DFT code", "values": {"formation energy": -0.487}, "vCPU_hours": 0.044, "longest_run": "Our DFT code, PBEsol single point with band energies (8 atoms, 54 k-points, bands at 36 k-points): 11 s on 4 vCPUs (AMD EPYC)"}, {"method": "PBEsol", "program": "VASP 6.6.1", "values": {"formation energy": -0.487}}, {"method": "revPBE", "program": "our DFT code", "values": {"formation energy": -0.512}, "vCPU_hours": 0.038, "longest_run": "Our DFT code, revPBE relaxation (8 atoms, 54 k-points, 5 steps): 8 s on 4 vCPUs (AMD EPYC)"}, {"method": "RPBE", "program": "our DFT code", "values": {"formation energy": -0.512}, "vCPU_hours": 0.043, "longest_run": "Our DFT code, RPBE relaxation (8 atoms, 54 k-points, 5 steps): 10 s on 4 vCPUs (AMD EPYC)"}], "GGAs with dispersion forces": [{"method": "BEEF-vdW", "program": "VASP 6.6.1", "values": {"formation energy": -0.511}}, {"method": "optB86b-vdW", "program": "VASP 6.6.1", "values": {"formation energy": -0.476}}, {"method": "optB88-vdW", "program": "VASP 6.6.1", "values": {"formation energy": -0.504}}, {"method": "PBE+D3", "program": "our DFT code", "values": {"formation energy": -0.416}, "vCPU_hours": 0.046, "longest_run": "Our DFT code, PBE+D3 single point with band energies (8 atoms, 54 k-points, bands at 36 k-points): 11 s on 4 vCPUs (AMD EPYC)"}, {"method": "rev-vdW-DF2", "program": "VASP 6.6.1", "values": {"formation energy": -0.483}}, {"method": "revPBE+D3", "program": "our DFT code", "values": {"formation energy": -0.334}, "vCPU_hours": 0.049, "longest_run": "Our DFT code, revPBE+D3 relaxation (8 atoms, 54 k-points, 5 steps): 11 s on 4 vCPUs (AMD EPYC)"}, {"method": "rVV10", "program": "VASP 6.6.1", "values": {"formation energy": -0.454}}, {"method": "vdW-DF-cx", "program": "VASP 6.6.1", "values": {"formation energy": -0.458}}, {"method": "vdW-DF2", "program": "VASP 6.6.1", "values": {"formation energy": -0.531}}, {"method": "vdW-DF3-opt2", "program": "VASP 6.6.1", "values": {"formation energy": -0.478}}], "meta-GGAs": [{"method": "LAK", "program": "VASP 6.6.1", "values": {"formation energy": -0.644}}, {"method": "MS2", "program": "VASP 6.6.1", "values": {"formation energy": -0.475}}, {"method": "OFR2", "program": "VASP 6.6.1", "notes": ["In our tests this functional took one or more elements, which it isn't run on, to energies that seem too low by over 0.1 eV per atom. A compound could do the same."], "values": {"formation energy": -0.543}}, {"method": "revTPSS", "program": "VASP 6.6.1", "notes": ["In our tests this functional took one or more elements, which it isn't run on, to energies that seem too low by over 0.1 eV per atom. A compound could do the same."], "values": {"formation energy": -0.433}}, {"method": "r²SCAN", "program": "our DFT code", "values": {"formation energy": -0.609, "cohesive energy": 4.14}, "vCPU_hours": 0.059, "longest_run": "Our DFT code, r²SCAN single point (8 atoms, 54 k-points, spin-polarised): 18 s on 4 vCPUs (Intel Xeon Platinum 8259CL)"}, {"method": "r²SCAN", "program": "VASP 6.6.1", "values": {"formation energy": -0.614, "cohesive energy": 4.14}}, {"method": "r²SCAN", "program": "ABINIT 10.8.3", "values": {"formation energy": -0.609}}, {"method": "r²SCAN+D3", "program": "our DFT code", "values": {"formation energy": -0.561}, "vCPU_hours": 0.061, "longest_run": "Our DFT code, r²SCAN+D3 single point with band energies (8 atoms, 54 k-points, bands at 36 k-points): 12 s on 4 vCPUs (AMD EPYC)"}, {"method": "r²SCAN+D4", "program": "our DFT code", "values": {"formation energy": -0.584}, "vCPU_hours": 0.059, "longest_run": "Our DFT code, r²SCAN+D4 single point with band energies (8 atoms, 54 k-points, bands at 36 k-points): 13 s on 4 vCPUs (AMD EPYC)"}, {"method": "r²SCAN+rVV10", "program": "our DFT code", "values": {"formation energy": -0.578, "cohesive energy": 4.32}, "vCPU_hours": 0.052, "longest_run": "Our DFT code, r²SCAN+rVV10 single point with band energies (8 atoms, 54 k-points, bands at 36 k-points): 12 s on 4 vCPUs (Intel Xeon Platinum 8488C)"}, {"method": "r²SCAN-L", "program": "VASP 6.6.1", "notes": ["In our tests this functional took one or more elements, which it isn't run on, to energies that seem too low by over 0.1 eV per atom. A compound could do the same."], "values": {"formation energy": -0.569}}, {"method": "SCAN", "program": "VASP 6.6.1", "values": {"formation energy": -0.571}}], "hybrid functionals": [{"method": "B3LYP", "program": "our DFT code", "values": {"formation energy": -0.712}, "vCPU_hours": 0.29, "longest_run": "Our DFT code, B3LYP relaxation (8 atoms, 32 k-points, 5 steps): 29 s on 16 vCPUs (AMD EPYC)"}, {"method": "HSE06", "program": "our DFT code", "values": {"formation energy": -0.667}, "vCPU_hours": 0.29, "longest_run": "Our DFT code, HSE06 single point with band energies (8 atoms, 54 k-points, bands at 3 k-points): 23 s on 16 vCPUs (AMD EPYC)"}, {"method": "HSE06+D3", "program": "our DFT code", "values": {"formation energy": -0.532}, "vCPU_hours": 0.33, "longest_run": "Our DFT code, HSE06+D3 relaxation (8 atoms, 32 k-points, 5 steps): 33 s on 16 vCPUs (AMD EPYC)"}, {"method": "HSEsol", "program": "our DFT code", "values": {"formation energy": -0.651}, "vCPU_hours": 0.65, "longest_run": "Our DFT code, HSEsol relaxation (8 atoms, 32 k-points, 4 steps): 85 s on 16 vCPUs (AMD EPYC)"}, {"method": "PBE0", "program": "our DFT code", "values": {"formation energy": -0.681}, "vCPU_hours": 0.42, "longest_run": "Our DFT code, PBE0 single point with band energies (8 atoms, 54 k-points, bands at 3 k-points): 37 s on 16 vCPUs (AMD EPYC)"}, {"method": "r²SCAN0", "program": "our DFT code", "values": {"formation energy": -0.74}, "vCPU_hours": 0.32, "longest_run": "Our DFT code, r²SCAN0 single point with band energies (8 atoms, 54 k-points, bands at 3 k-points): 29 s on 16 vCPUs (AMD EPYC)"}, {"method": "r²SCANh", "program": "our DFT code", "values": {"formation energy": -0.664}, "vCPU_hours": 0.32, "longest_run": "Our DFT code, r²SCANh single point with band energies (8 atoms, 54 k-points, bands at 3 k-points): 27 s on 16 vCPUs (AMD EPYC)"}]}}